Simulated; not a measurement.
{"formula": "Sn2O(SO4)", "space_group": "P-42_1c", "property": "point defect", "of": {"defect": "In on Sn's site", "site": ["Sn", "8e", 0.0154, 0.2896, 0.757]}, "method": {"name": "DD-RSH-CAM supercell at one k-point, with the atoms held where r²SCAN left them after a search in PBEsol, and corrected for its size", "program": "VASP 6.6.1, with our DFT code for the band gap and the permittivities, and pydefect 0.10.1 for the correction", "known_error": "Seventeen donors' levels were 0.19 eV from measured ones on average, but the six deeper than 0.1 eV were 0.4 off and the worst 1.7."}, "notes": ["This In has no valence electron left to give once the defect's charge is +1, so at +3 the further holes are on the host's atoms. Only the nearest neighbours are listed, so longer bonds may be left out.", "The remaining notes are on the crystal's structure and ground state.", "The gap in r²SCAN is typically 20 to 30% too narrow, by our tests."], "caution": "Some of these results are doubtful; see the notes after them.", "values": {"host_band_gap_eV": 5.82, "stable_charges": [3, 1, -1], "transition_levels": [{"charges": "+3/+1", "above_valence_band_eV": 1.7, "below_conduction_band_eV": 4.12}, {"charges": "+1/-1", "above_valence_band_eV": 2.78, "below_conduction_band_eV": 3.04}]}, "structure": {"cell": {"a": 10.979, "c": 8.974}, "sites": [["Sn", "8e", 0.005, 0.1618, 0.1337], ["Sn", "8e", 0.0154, 0.2896, 0.757], ["S", "8e", 0.2072, 0.7925, 0.5078], ["O", "8e", 0.0169, 0.1266, 0.8881], ["O", "8e", 0.102, 0.8322, 0.5989], ["O", "8e", 0.1521, 0.321, 0.438], ["O", "8e", 0.1583, 0.7151, 0.0055], ["O", "8e", 0.1653, 0.1871, 0.65]], "relaxed_in": "r²SCAN", "starting_structure": "a calculated one from the Materials Project"}, "ground_state": {"method": "r²SCAN", "program": "our DFT code", "energy_above_hull_meV_per_atom": 164, "magnetic_order": "none"}, "notes_on_the_results": {"notes": ["Charges from +3 to −1 were calculated, in a supercell of 128 atoms whose images lie 14.2 Å apart. There, at one mean-value k-point, away from Γ, VASP relaxed 18 defect structures with PBEsol, and then, with r²SCAN, the best at each charge that the defect held. A relaxation stops, often at its first step in the second functional, once it is predicted to gain under 4 meV more in the first or 8 meV in the second, and that gain is counted. One that runs out of steps may have up to 50 meV left. The size correction (after Kumagai and Oba) uses a static permittivity of 15.7 to 17.3 by axis. Of two sites it is on the one that is lowest at a charge of −1, by 0.16 eV in PBEsol. Its other charges were started only there, and on another site its levels may differ.", "VASP then ran DD-RSH-CAM on five of the defect's structures and on the perfect cell, with the atoms held. Those are the states that were stable in r²SCAN or might become so, and the hybrid hasn't tested any other charge. The valence-band top is the perfect cell's highest level, moved by r²SCAN's step from its k-point to the true top, and the gap of 5.8 eV is DD-RSH-CAM's by our DFT code. These values leave out spin–orbit coupling, which narrows the ground state's gap by 0.02 eV. DD-RSH-CAM's share of exact exchange falls from 100% at short range to 28% at long range, which is the inverse of the crystal's electronic permittivity, and is half way between at 0.4 Å.", "As the Fermi level rises through the gap, the defect's charge goes from +3 to +1, then −1. (+3/+1) lies 1.70 eV above the valence-band top and 4.12 eV below the conduction-band bottom. It takes more than one electron at once (negative U), and there the charge +2 lies 0.46 eV higher. (+1/−1) lies 2.78 eV above the valence-band top and 3.04 eV below the conduction-band bottom. It takes more than one electron at once (negative U), and there the charge 0 lies 0.22 eV higher.", "Counting from the valence-band top, the study from r²SCAN's energies, in HSE06's gap of 4.6 eV, has (+3/+1) at 0.95 eV; (+1/−1) at 1.86 eV. That puts (+3/+1) 3.64 eV and (+1/−1) 2.74 eV below HSE06's conduction-band bottom.", "At a charge of −1, it has 4 O at 2.48 to 2.67 Å, where Sn had 4 O at 2.14 to 2.50 Å, and lies 0.3 Å off the site. At a charge of +1, it has 6 O at 2.10 to 2.32 Å, where Sn had 4 O at 2.14 to 2.50 Å, and lies 0.4 Å off the site, and 2 O atoms have moved 1.5 to 1.6 Å towards the defect's site. At a charge of +3, it has 6 O at 2.12 to 2.27 Å, where Sn had 4 O at 2.14 to 2.50 Å, and lies 0.7 Å off the site, and 2 O atoms have moved 2.2 to 2.4 Å off their sites.", "At a charge of +3, DD-RSH-CAM leaves a force of 2.4 eV/Å, net of any in the perfect cell, on an atom, so that state might gain up to some tenths of an eV by relaxing.", "In the study in r²SCAN, the last hole at a charge of +3 is bound hardly more deeply, if at all, than one that traps itself in the perfect crystal, which gains 1.01 eV with its self-interaction avoided. So it may belong or pass to the host, and that charge may not be stable. In our tests on nine oxides of Zn, Cd or main-group metals, DD-RSH-CAM's gap was always wider than the measured one, by 0.7 eV on average. So this gap may be too wide, and levels may lie nearer one edge or both than is given.", "The remaining notes are on the crystal's structure and ground state.", "Learned potentials relaxed some other structures of this formula and put them higher, and DFT didn't calculate them, so one may still be lower."]}, "run_times": {"this_property": ["Our DFT code, r²SCAN DFPT permittivity and Born charges with their ground state (64 atoms, 3×3×3 k-mesh, further k-points of its own for the field's response): 64 s on 16 vCPUs (Intel Xeon).", "Our DFT code, RPA@r²SCAN dielectric matrix at one q-point with its ground state (64 atoms, 1 k-point, 4,513 empty bands, 100 eV screening cutoff): 10 min on 16 vCPUs (Intel Xeon).", "Our DFT code, DD-RSH-CAM single point (64 atoms, 4 k-points): 4.6 min on 32 vCPUs (Intel Xeon).", "Our DFT code, r²SCAN single point, 2 runs (64 atoms): 30 s (3×3×3 k-mesh) and 2.2 min (54 k-points) on 4 vCPUs (Intel Xeon).", "Our DFT code, HSE06 single point (64 atoms, 4 k-points): 5.3 min on 32 vCPUs (Intel Xeon).", "Our DFT code, r²SCAN single point with band energies (64 atoms, 16 k-points, bands at 4 k-points): 25 s on 16 vCPUs (Intel Xeon).", "Our DFT code, r²SCAN DFPT Γ-point phonons, permittivity and Born charges with their ground state (64 atoms, 3×3×3 k-mesh, further k-points of its own for the field's response): 9.2 min on 16 vCPUs (AMD EPYC).", "pydefect, finite-size charge corrections, 24 runs: 2 to 3 s each on 4 vCPUs, summing to 56 s.", "Its runs, timed or not, include those on the perfect crystal, and the semilocal search for the defect's structures."]}}